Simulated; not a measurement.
{"formula": "Sr2CePtO6", "space_group": "P2_1/c", "property": "refractive index and optical absorption", "method": {"name": "r²SCAN by independent particles, moved to HSE06's gap, without excitons, local fields, phonons or spin–orbit coupling", "program": "dft", "known_error": "In our tests on 54 crystals with direct gaps over 1.2 eV, it missed the refractive index measured below the gap by 3% on average, while Abbe numbers were about a quarter too high, and absorption near the edge was often only half the measured."}, "notes": ["If p, d or f levels of Pt form a band edge, spin–orbit coupling mixes them, which can brighten a weak or forbidden transition, though not one that parity forbids, and can shrink the spread between polarisations. r²SCAN misplaces the f levels of Ce, so the transitions from or to them are unreliable.", "If this gap lies between the filled and the empty d levels of Pt, excitations within that shell can absorb light far below it.", "The onsets share the error of HSE06's gap. In our three tests on gaps that end in an empty f level, HSE06 without spin–orbit coupling lay 0 to 1.1 eV above the measured optical gap.", "Coordinates of k are in the reciprocal axes of the conventional cell.", "The remaining notes are on the crystal's structure and ground state.", "In our tests on compounds of Rh, Ir, Pd, Pt or Au with oxygen or a halogen, the gap in r²SCAN was typically 30 to 50% narrower than HSE06's, which may itself be too wide.", "With spin–orbit coupling a gap in r²SCAN is usually too narrow, so it needn't be nearer the real one than the gap without."], "caution": "Some of these results are doubtful; see the notes after them.", "structure": {"cell": {"a": 5.831, "b": 5.87, "c": 10.063, "beta": 124.91}, "sites": [["Sr", "4e", 0.2611, 0.0368, 0.7519], ["Ce", "2a", 0, 0, 0], ["Pt", "2d", 0.5, 0, 0.5], ["O", "4e", 0.1867, 0.0184, 0.2626], ["O", "4e", 0.2666, 0.7028, 0.0404], ["O", "4e", 0.3401, 0.2246, 0.0397]], "relaxed_in": "r²SCAN", "starting_structure": "a calculated one from the Alexandria database"}, "values": {"refractive_index_at_long_wavelengths": 2.22, "electronic_permittivity": 4.91, "refractive_index_at_589_nm": 2.31, "refractive_index_at_589_nm_by_polarisation": {"at 3° from c": 2.3, "along b": 2.3, "nearly perpendicular to the bc plane": 2.31}, "birefringence_at_long_wavelengths": 0.009, "birefringence_at_589_nm": 0.011, "abbe_number": 17, "onset_of_direct_absorption_at_1_per_μm_eV": 3.53, "onset_above_band_gap_eV": 0.35, "onset_of_direct_absorption_at_10_per_μm_eV": 3.62, "direct_absorption_at_589_nm_per_μm": 0, "efficiency_of_an_ideal_solar_cell_0.5_μm_thick_by_direct_absorption_percent": 1.4}, "ground_state": {"method": "r²SCAN", "program": "dft", "energy_above_hull_meV_per_atom": 0, "magnetic_order": "none"}, "notes_on_the_results": {"notes": ["Every transition is moved up by 1.65 eV, which makes the least direct gap 3.31 eV, as in HSE06. The band gap in HSE06 is 3.18 eV, and without phonons nothing is absorbed between the two.", "The transition across r²SCAN's least direct gap, at the zone-boundary point k = (0.5, 0.5, −0.5), is forbidden or nearly so: its Kane energy 2|p|²/m is under 0.01 eV. The first transition at that point whose mean Kane energy is 1 eV or more lies 2.47 eV higher.", "Some polarisation reaches 1 per μm at 3.45 eV, and at 3.54 eV all of them do, a spread of 0.09 eV. The first polarisation lies at 55° from c and the last along b, 90° apart.", "Up to 10 eV, the mean ε₂, smoothed by 0.1 eV, has peaks of 3.3 at 3.9 eV, 6.0 at 6.5 eV, 5.9 at 7.5 eV and 4.6 at 9.3 eV.", "Sunlight (AM1.5G) offers 1.1 mA/cm² above the band gap of 3.18 eV, of which a film 500 nm thick on a mirror, with no reflection at its front, absorbs 0.5 by direct transitions. With only the radiative loss of a perfect absorber with that gap, a film's efficiency would be 1.4%.", "Spin–orbit coupling, which is left out, narrows the least direct gap by 0.23 eV, and may move the onsets by as much."]}, "run_times": {"this_property": ["HSE06 single point with band energies (20 atoms, 36 k-points, bands at 7 k-points): 3.5 min on 16 vCPUs (Intel Xeon).", "r²SCAN single point with independent-particle optics (20 atoms, 75 k-points, 201 bands, k·p interpolation between the k-points): 2.7 min on 4 vCPUs (Intel Xeon).", "r²SCAN single point with independent-particle optics (20 atoms, 75 k-points, 1 k-point for the optics, 83 empty bands): 68 s on 4 vCPUs (Intel Xeon).", "Together these used 70 vCPU-minutes."]}}